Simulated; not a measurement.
{"formula": "LaBiO2S", "space_group": "P3m1", "property": "second-order optical susceptibility", "method": {"name": "r²SCAN perturbation theory to third order, for the electrons at low frequency with the ions held", "program": "The DFT code, with our own scripts for the figures over directions", "known_error": "In our tests on 17 crystals with gaps over 1.5 eV in r²SCAN, a main entry was typically 15% from the one measured with infrared light and at worst 3 times it, in NaNO₂, and small entries were far rougher."}, "notes": ["The response has local fields but no excitons, and keeps r²SCAN's own gap, which is about 3.1 eV on its k-mesh, though a mesh can miss the band edges.", "d is half of χ⁽²⁾, in Voigt's notation with x along a and z along c. Symmetry, and Kleinman's at low frequency, gives the entries that aren't listed, and all change sign in the inverted crystal.", "A powder's d is Kurtz and Perry's root mean square over orientations, which ignores phase matching. The largest d is a size, without its sign.", "Miller's ratio is the powder's d over the cube of the mean linear susceptibility.", "If spin–orbit coupling, which this response leaves out, makes the real gap narrower than r²SCAN's is without it, the electrons' response is probably larger.", "Where a cation has a lone pair, as Pb, Bi and Sn can, r²SCAN can greatly overstate the polar distortion, as it did in PbTiO₃ and Sn₂P₂S₆.", "The tests that give the known error had no compound of Bi.", "The remaining notes are on the crystal's structure and ground state.", "Without spin–orbit coupling, the gap in r²SCAN of a compound of Pb, Bi or Po can be far wider than the real one, as it is in PbTe and Bi₂Te₃.", "With spin–orbit coupling a gap in r²SCAN is usually too narrow, so it needn't be nearer the real one than the gap without."], "structure": {"cell": {"a": 4.018, "c": 6.871}, "sites": [["La", "1a", 0, 0, 0], ["Bi", "1b", "1/3", "2/3", 0.4392], ["O", "1a", 0, 0, 0.3504], ["O", "1b", "1/3", "2/3", 0.1002], ["S", "1c", "2/3", "1/3", 0.7193]], "relaxed_in": "r²SCAN", "starting_structure": "a calculated one from the Open Quantum Materials Database"}, "values": {"powder_d_pm_per_V": 20.1, "largest_d_with_pump_and_harmonic_polarised_alike_pm_per_V": 29.3, "light_polarised_for_that_d": "at θ = 62° from z and φ = −30° from x", "d_pm_per_V": {"d31": 17.5, "d22": 14.4, "d33": 2.0}, "refractive_indices_for_light_polarised": {"across c": 2.565, "along c": 2.571}, "miller_ratio_pm_per_V": 0.115}, "ground_state": {"method": "r²SCAN", "program": "dft", "energy_above_hull_meV_per_atom": 55, "magnetic_order": "none"}, "run_times": {"this_property": ["r²SCAN DFPT Raman tensors and χ⁽²⁾ with their ground state (5 atoms, 48 k-points, 405-point k-mesh for the density and further k-points of its own for the field's response): 59 s on 16 vCPUs (Intel Xeon)."]}}